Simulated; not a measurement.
{"formula": "Cs3AsS4", "space_group": "Pnma", "property": "point defect", "of": {"defect": "As on S's site", "site": ["S", "8d", 0.1682, 0.5948, 0.9551]}, "method": {"name": "r²SCAN+rVV10 supercell at one k-point, searched from several starting structures in PBEsol, corrected for its size, and set against HSE06's band edges", "program": "VASP 6.6.1, with our DFT code for the band edges and the permittivity, and pydefect 0.10.1 for the correction"}, "notes": ["Charges from +3 to −1 were calculated, in a supercell of 64 atoms whose images lie 13.7 Å apart. There, at one mean-value k-point, away from Γ, VASP relaxed 17 defect structures with PBEsol, and then, with r²SCAN+rVV10, the best at each charge that the defect held. A relaxation stops, often at its first step in the second functional, once it is predicted to gain under 4 meV more in the first or 8 meV in the second, and that gain is counted. One that runs out of steps may have up to 50 meV left. The size correction (after Kumagai and Oba) uses a static permittivity of 6.5 to 8.5 by axis. Of three sites it is on the one that is lowest at a charge of −1, by 0.18 and 0.33 eV in PBEsol. Its other charges were started only there, and on another site its levels may differ.", "The remaining notes are on the crystal's structure and ground state.", "The gap in r²SCAN+rVV10 is typically 20 to 30% too narrow, by our tests."], "caution": "Some of these results are doubtful; see the notes after them.", "structure": {"cell": {"a": 9.691, "b": 11.579, "c": 9.68}, "sites": [["Cs", "4c", 0.1577, 0.25, 0.0938], ["Cs", "8d", 0.0373, 0.5391, 0.2956], ["As", "4c", 0.2255, 0.25, 0.522], ["S", "4c", 0.018, 0.25, 0.4343], ["S", "4c", 0.2129, 0.25, 0.746], ["S", "8d", 0.1682, 0.5948, 0.9551]], "relaxed_in": "r²SCAN+rVV10", "starting_structure": "a calculated one from the Alexandria database"}, "values": {"host_band_gap_eV": 3.47, "stable_charges": [2, 1, 0, -1], "transition_levels": [{"charges": "+2/+1", "above_valence_band_eV": 0.19, "below_conduction_band_eV": 3.28}, {"charges": "+1/0", "above_valence_band_eV": 1.26, "below_conduction_band_eV": 2.21}, {"charges": "0/-1", "above_valence_band_eV": 2.19, "below_conduction_band_eV": 1.29}], "formation_energy_with_fermi_level_at_valence_band_top_eV": {"+2": -0.06, "+1": 0.13, "0": 1.39, "-1": 3.58}, "formation_energy_with_fermi_level_in_mid_gap_eV": 1.39, "growth_for_these_energies": {"favours_the_defect": "most", "chemical_potentials_from_elements_at_0_K_eV": {"As": 0.0, "S": -0.79}, "in_equilibrium_with": ["elemental As", "solid Cs₃AsS₃ (structure by analogy)"]}, "opposite_growth": {"chemical_potentials_from_elements_at_0_K_eV": {"As": -1.33, "S": -0.17}, "in_equilibrium_with": ["solid Cs₂S₃ from the Materials Project", "solid Cs₂S₅ from the Materials Project"], "adds_to_formation_energy_eV": 1.94}, "unpaired_electrons": {"+2": 1, "+1": 0, "0": 1, "-1": 0}, "capture_of_a_carrier": {"charge_before": -1, "captures": "hole", "zero_phonon_line_eV": 2.19, "relaxation_energy_eV": 0.48, "mean_phonon_energy_meV": 31, "huang_rhys_factor": 15.9, "classical_barrier_to_nonradiative_capture_eV": 1.49, "emission_peak_if_radiative_eV": 1.7, "emission_width_at_300_K_eV": 0.39}}, "ground_state": {"method": "r²SCAN+rVV10", "program": "our DFT code", "energy_above_hull_meV_per_atom": 0, "magnetic_order": "none"}, "notes_on_the_results": {"notes": ["Aligned by the mean electrostatic potential, HSE06's valence-band top lies 0.44 eV below r²SCAN+rVV10's, and its conduction-band bottom 0.33 eV above r²SCAN+rVV10's, whose gap is 2.70 eV with the supercell's settings. Unless it is said below, a deep level stays put while those edges move, so its depth changes by that edge's shift.", "At a charge of −1, it has 1 As at 2.30 Å, where S had 1 As at 2.17 Å. At a charge of 0, with one unpaired electron and 76% of the atoms' spin on one As, it has 1 As at 2.37 Å, where S had 1 As at 2.17 Å. At a charge of +1, it has 1 As at 2.34 Å and 1 S at 2.40 Å, where S had 1 As at 2.17 Å, and lies 0.7 Å off the site. At a charge of +2, with one unpaired electron and 61% of the atoms' spin on one As, it has 1 S at 2.27 Å and 1 As at 2.41 Å, where S had 1 As at 2.17 Å, and lies 0.7 Å off the site, and one S atom has moved 1.0 Å towards the defect's site.", "At a charge of −1 the defect can capture a hole from the valence-band top, which frees 2.19 eV. The atoms then move, by 3.8 amu^½ Å in mass-weighted distance, and give 0.48 eV to phonons, so the emission peaks at 1.70 eV. Of that relaxation, 0.23 eV is the correction for the cell's size, mostly for the ions' polarisation beyond it. The motion and its forces are only those within the cell. By the forces that set off that motion, the phonons' mean energy is 31 meV, and so the Huang–Rhys factor is 16. That makes the band 0.29 eV wide at half its height in the cold, and 0.39 eV at 300 K. The two states' parabolas cross 1.5 eV up, which is the classical barrier to capture without light. Any error in HSE06's gap passes into these energies. Stiff modes rule the phonons' mean energy, so the Huang–Rhys factor is a lower bound. The hole is taken from its band's edge, though by this method it first traps itself in this crystal, by 0.51 eV, which would lower the zero-phonon line by as much. In our tests in GaN, this method's emission peaks were 0.15 to 0.9 eV too low.", "That near the valence-band top, and at so high a charge, (+2/+1) may not lie in the gap at all, given the error of the correction for the cell's size.", "These numbers aren't settled, and are only for information. With the Fermi level at the valence-band top, the formation energy came out at 1.30 eV at a charge of +3.", "With the Fermi level less than 0.03 eV above the valence-band top its energy is below zero, so it would form until it had pushed the Fermi level back.", "The level (+2/+1) lies inside r²SCAN's own valence band, and would leave the gap if it moved with that edge to HSE06's. By this method, the last hole at a charge of +2 is bound hardly more deeply, if at all, than one that traps itself in the perfect crystal, which gains 0.51 eV with its self-interaction avoided. So it may belong or pass to the host, and that charge may not be stable. Only the nearest neighbours are listed, so longer bonds may be left out. HSE06 often makes so wide a gap too narrow, by a few tenths of an eV or, in the widest, by over 2 eV, so levels may lie further from one edge or both than is given, and one just inside the true gap may be missed. The edges' error also passes into the formation energies of charged states, and of those with a shallow or localised carrier."], "on_the_method": {"known_error": "This sort of defect wasn't checked systematically, but donors' levels deeper than 0.1 eV were 0.4 eV from measured ones on average, and anion vacancies' 0.6 eV; formation energies were 0.5 eV off for Schottky and Frenkel pairs, nearly all in halides, and a like calculation of neutral oxygen vacancies was 0.8 eV off."}}, "run_times": {"this_property": ["Our DFT code, r²SCAN single point (32 atoms, 8 k-points): 21 s on 4 vCPUs (Intel Xeon).", "Our DFT code, r²SCAN single point (32 atoms, 36 k-points): 8 s on 16 vCPUs (AMD EPYC).", "Our DFT code, r²SCAN single point with band energies, 3 runs (32 atoms): from 9 s (3×3×3 k-mesh, bands at 4 k-points) to 41 s (8 k-points, bands at 46 k-points) on 16 vCPUs, summing to 64 s.", "Our DFT code, HSE06 single point (32 atoms, 4 k-points): 92 s on 32 vCPUs (Intel Xeon).", "Our DFT code, r²SCAN DFPT Γ-point phonons, permittivity and Born charges with their ground state (32 atoms, 3×3×3 k-mesh, further k-points of its own for the field's response): 3.9 min on 16 vCPUs (Intel Xeon).", "pydefect, finite-size charge corrections, 19 runs: 2 to 4 s each on 4 vCPUs, summing to 52 s.", "Its runs, timed or not, include those on the perfect crystal, and any on an element, but not those behind its hull of competing phases."]}}